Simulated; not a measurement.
{"material": "amorphous SiO₂/largely crystalline HfO₂ with an oxide layer of 75% Pm and 25% Eu", "family": "dipole layers between amorphous silica and largely crystalline hafnia", "design": {"dopant": "Eu", "codopant": "Pm", "share": 75}, "added_cations_1e14_per_cm2": {"Eu": 1.81, "Pm": 5.44}, "method": "Learned potentials made this structure. NEP89 quenched the two films, and PET-MAD relaxed them, and then, with every mass set to 25 u, melted the middle of the stack at 5000 K, held it at 3200 K for 4.5 ps, cooled it to 1400 K in 9 ps and then to 100 K, and relaxed it. r²SCAN in VASP at 420 eV (PAW, Γ point, dipole correction) then relaxed it for up to 12 steps, towards 0.12 eV/Å. Atoms tagged 0 stayed where the potentials put them, and those tagged 2 moved as one body. A threshold shift is the vacuum step of a blank, which is the same stack with a layer of HfO₂, less this stack's. The learned potential is poor for open 4f shells, so it melted Y in place of Eu, and only the DFT relaxation tells the two apart. There Eu is trivalent, with its 4f electrons held in the core, so their levels are left out of the gap. The learned potential is poor for open 4f shells, so it melted La in place of Pm, and only the DFT relaxation tells the two apart. There Pm is trivalent, with its 4f electrons held in the core, so their levels are left out of the gap. Our DFT code has no PAW file of Eu, Gd or Yb with 4f in the core, so VASP calculated these cells. The undoped ones are our DFT code's.", "check_against_measurements": "This method missed its check: for six elements, differences between mean shifts were 0.32 V off, where 0.25 was allowed and predicting no change gives 0.44. That supports a large change's direction, and not its size. The other quantities are unchecked. No measured shift was compared for Eu. No measured shift was compared for Pm.", "limits": "There is no silicon channel, gate metal or fixed charge, and the layer was put at the interface by hand. The potentials have no explicit long-range electrostatics. PET-MAD's energies favour large dipoles more than r²SCAN's do, so it probably exaggerates differences between layers. The slab's free faces can set its gap. The melt's height is fixed by an assumed volume for each oxide, which the added thickness mostly repeats.", "note": "This is one small glass. Its step scatters from glass to glass by 0.6 to 1.2 V, depending on the layer, so only the mean of many is a prediction. A state's shares are of its weight inside VASP's PAW spheres, and another division would give other shares.", "caution": "Some of these results are doubtful; see the notes after them.", "zero_of_the_shifts": "The blank only adds HfO₂ to HfO₂, which should shift nothing, yet its vacuum step lies 0.26 ± 0.05 V from that of the stack with no layer, for an unknown cause. So the zero of these shifts is unsure by about that much, and those from the blank were mostly more negative than the measured ones.", "threshold_shift_of_all_cells_V": {"mean": -0.5, "standard_error": 0.063, "cells": 128, "mean_from_the_stack_with_no_layer": -0.236}, "r2SCAN": {"vacuum_step_hafnia_less_silica_eV": -2.284, "slab_gap_eV": 3.352, "highest_filled_state_shares": {"O": 0.92, "Si": 0.01, "Hf": 0.02, "Pm": 0.01, "Eu": 0.04}, "lowest_empty_state_shares": {"O": 0.17, "Si": 0.0, "Hf": 0.81, "Pm": 0.01, "Eu": 0.0}, "threshold_shift_V": 0.639, "largest_force_left_eV_per_angstrom": 0.211, "dopants": {"Eu": {"effective_coordination_number": 6.09, "oxygen_bond_angstrom": 2.335, "share_of_its_oxygens_on_Si": 0.58, "share_of_its_oxygens_on_Hf": 0.5}, "Pm": {"effective_coordination_number": 5.48, "oxygen_bond_angstrom": 2.393, "share_of_its_oxygens_on_Si": 0.28, "share_of_its_oxygens_on_Hf": 0.69}}, "Si_O_Si_bridges": 43, "oxygens_on_one_Si": 11, "O_O_bonds": 0}, "structure_from_the_learned_potentials": {"cell_angstrom": [10.5, 10.5, 29.0], "elements": "O Si Si O O Si Si O O Si O O Si O O O O O Si O O O O O O O O O Si O O Si O O O Si Si O O O Si O O O Si O O Si O O Si Si Si O Si O O O O Si O O Si Si Si O Si Si O O O O O O Hf O Hf Hf O O O O Hf Hf O Hf O O O O O O Hf Hf O O Hf Hf O O Hf O O Hf Hf O O O O Hf Hf O O Hf O O Hf O O O O O Hf O O Hf O Hf O Hf O O O O Hf O O O Hf O O O O Hf Pm O O O Pm Pm O Pm O Eu O O O Pm Pm O O O Eu O", "tags": "01110100000101101000111101010101000000001111011110100011100101011101100111221122212122111222121122112212222111121121112212121211122222121122112111111111111111111111", "positions_angstrom": [[0.079, 10.281, 7.533], [5.476, 3.599, 11.28], [8.34, 5.491, 10.885], [0.76, 3.39, 9.619], [1.404, 2.57, 7.329], [7.194, 3.52, 8.937], [5.028, 10.358, 6.898], [2.867, 2.865, 5.219], [10.083, 4.404, 7.553], [9.795, 4.608, 5.942], [2.537, 8.238, 8.302], [8.47, 2.699, 9.461], [1.362, 2.436, 5.708], [9.122, 9.431, 11.688], [6.588, 3.192, 12.324], [9.0, 10.304, 5.374], [9.457, 4.296, 11.076], [5.268, 10.115, 8.477], [1.043, 3.939, 8.129], [8.203, 4.44, 5.59], [8.731, 9.146, 9.008], [8.629, 7.064, 10.537], [10.088, 1.983, 11.782], [0.77, 8.989, 10.062], [4.459, 1.349, 6.594], [4.106, 2.721, 11.416], [0.972, 0.906, 5.318], [4.903, 7.83, 10.138], [0.024, 10.211, 5.896], [1.756, 4.772, 12.405], [4.045, 9.175, 6.364], [3.677, 1.722, 14.616], [6.815, 3.069, 7.373], [0.403, 8.743, 5.374], [2.076, 5.134, 7.734], [9.358, 0.05, 8.586], [3.682, 5.298, 7.956], [0.218, 3.483, 5.181], [10.279, 6.094, 5.492], [7.656, 1.917, 5.255], [4.375, 6.4, 10.737], [4.607, 10.38, 11.018], [7.879, 5.552, 12.452], [2.738, 3.022, 14.242], [0.621, 7.326, 6.115], [3.872, 5.479, 9.525], [3.978, 0.873, 13.191], [5.384, 9.403, 9.964], [5.22, 5.259, 11.55], [2.228, 7.192, 5.904], [3.708, 1.175, 11.59], [4.264, 2.882, 6.065], [7.805, 0.562, 6.119], [8.265, 0.832, 7.664], [9.901, 2.723, 10.294], [5.84, 3.178, 9.746], [7.482, 5.054, 9.526], [6.435, 10.212, 6.115], [4.238, 3.925, 7.323], [1.602, 6.249, 11.685], [4.31, 6.599, 7.203], [1.238, 6.466, 10.093], [3.308, 7.849, 6.913], [1.634, 4.198, 13.961], [1.126, 7.795, 9.045], [10.065, 0.962, 9.705], [7.058, 3.302, 5.802], [8.38, 8.645, 10.486], [3.171, 6.894, 11.77], [5.545, 3.432, 5.186], [0.199, 7.421, 7.699], [6.856, 9.264, 10.662], [9.367, 7.282, 20.168], [1.26, 3.98, 19.929], [4.017, 3.817, 22.293], [0.135, 3.82, 23.768], [10.308, 9.139, 19.587], [10.426, 7.243, 14.489], [5.432, 5.572, 21.81], [2.903, 5.567, 22.005], [2.577, 0.316, 23.816], [9.285, 8.822, 14.6], [6.681, 2.066, 23.394], [0.426, 5.89, 19.552], [8.154, 5.567, 22.006], [6.682, 9.065, 23.394], [1.25, 7.994, 15.813], [6.162, 7.859, 19.051], [7.671, 3.559, 15.218], [7.826, 7.315, 23.817], [5.386, 3.82, 23.766], [5.43, 2.07, 21.808], [5.22, 5.876, 19.546], [1.432, 9.064, 23.395], [9.766, 2.425, 18.597], [2.244, 2.225, 18.266], [1.432, 5.566, 23.396], [4.018, 7.317, 22.295], [3.917, 7.338, 20.254], [9.166, 5.883, 15.059], [1.431, 2.066, 23.394], [0.136, 0.32, 23.767], [5.05, 2.26, 15.265], [9.269, 3.817, 22.294], [9.268, 7.318, 22.294], [0.135, 7.321, 23.77], [0.181, 2.07, 21.81], [1.497, 10.426, 19.954], [1.296, 7.716, 19.463], [0.514, 10.483, 11.437], [7.943, 6.968, 18.313], [2.904, 9.066, 22.006], [4.308, 10.443, 20.046], [0.851, 1.875, 19.646], [7.827, 0.315, 23.816], [4.181, 5.528, 17.802], [6.944, 1.571, 15.461], [9.57, 5.704, 18.13], [2.576, 7.314, 23.818], [2.903, 2.068, 22.004], [9.228, 0.338, 20.174], [8.153, 9.067, 22.006], [2.868, 4.04, 18.612], [2.578, 3.816, 23.819], [8.482, 9.047, 18.48], [9.267, 0.318, 22.292], [6.881, 0.669, 17.564], [8.886, 0.705, 17.932], [3.355, 8.446, 17.694], [4.017, 0.317, 22.293], [5.385, 0.321, 23.766], [0.183, 5.571, 21.811], [8.154, 2.068, 22.004], [5.385, 7.32, 23.769], [2.707, 6.794, 16.545], [0.182, 9.07, 21.81], [7.085, 7.13, 16.528], [4.161, 4.129, 20.095], [6.682, 5.566, 23.395], [5.432, 9.07, 21.811], [4.171, 7.416, 15.326], [0.134, 10.203, 17.807], [7.828, 3.816, 23.818], [2.996, 9.02, 19.56], [6.779, 5.903, 14.398], [0.172, 3.543, 14.28], [2.241, 0.904, 11.074], [6.147, 10.182, 15.014], [0.69, 10.456, 15.397], [3.974, 8.822, 13.468], [9.118, 1.411, 16.127], [5.563, 8.858, 16.736], [1.647, 5.505, 17.89], [8.655, 3.189, 13.045], [0.637, 7.082, 12.65], [6.032, 7.993, 13.323], [7.026, 5.378, 19.064], [9.646, 3.981, 16.392], [6.575, 9.961, 19.942], [2.937, 0.553, 15.45], [1.815, 5.464, 15.023], [1.182, 9.935, 13.229], [7.625, 9.585, 13.395], [7.898, 1.199, 13.751]]}, "structure_after_r2SCAN": {"cell_angstrom": [10.5, 10.5, 29.0], "elements": "O Si Si O O Si Si O O Si O O Si O O O O O Si O O O O O O O O O Si O O Si O O O Si Si O O O Si O O O Si O O Si O O Si Si Si O Si O O O O Si O O Si Si Si O Si Si O O O O O O Hf O Hf Hf O O O O Hf Hf O Hf O O O O O O Hf Hf O O Hf Hf O O Hf O O Hf Hf O O O O Hf Hf O O Hf O O Hf O O O O O Hf O O Hf O Hf O Hf O O O O Hf O O O Hf O O O O Hf Pm O O O Pm Pm O Pm O Eu O O O Pm Pm O O O Eu O", "tags": "01110100000101101000111101010101000000001111011110100011100101011101100111221122212122111222121122112212222111121121112212121211122222121122112111111111111111111111", "positions_angstrom": [[0.079, 10.281, 7.533], [5.202, 3.754, 11.326], [8.309, 5.521, 10.7], [0.732, 3.378, 9.61], [1.404, 2.57, 7.329], [7.154, 3.543, 8.931], [5.028, 10.358, 6.898], [2.867, 2.865, 5.219], [10.083, 4.404, 7.553], [9.795, 4.608, 5.942], [2.537, 8.238, 8.302], [8.341, 2.663, 9.582], [1.362, 2.436, 5.708], [9.014, 9.512, 11.575], [6.063, 3.414, 12.61], [9.0, 10.304, 5.374], [9.419, 4.34, 10.99], [5.268, 10.115, 8.477], [1.043, 3.939, 8.129], [8.203, 4.44, 5.59], [8.666, 9.156, 8.927], [8.608, 7.097, 10.448], [10.018, 1.995, 11.782], [0.697, 9.003, 10.018], [4.459, 1.349, 6.594], [3.859, 2.826, 11.214], [0.972, 0.906, 5.318], [4.655, 7.975, 10.189], [0.024, 10.211, 5.896], [1.448, 4.856, 12.299], [4.045, 9.175, 6.364], [3.114, 1.893, 14.522], [6.815, 3.069, 7.373], [0.403, 8.743, 5.374], [2.076, 5.134, 7.734], [9.358, 0.05, 8.586], [3.682, 5.298, 7.956], [0.218, 3.483, 5.181], [10.279, 6.094, 5.492], [7.656, 1.917, 5.255], [4.137, 6.542, 10.771], [4.591, 10.516, 11.068], [7.629, 5.503, 12.169], [2.343, 3.294, 14.193], [0.621, 7.326, 6.115], [3.831, 5.566, 9.524], [3.508, 1.081, 13.097], [5.278, 9.474, 9.978], [4.932, 5.404, 11.644], [2.228, 7.192, 5.904], [3.511, 1.282, 11.47], [4.264, 2.882, 6.065], [7.805, 0.562, 6.119], [8.265, 0.832, 7.664], [9.864, 2.732, 10.282], [5.833, 3.373, 9.864], [7.546, 5.107, 9.291], [6.435, 10.212, 6.115], [4.238, 3.925, 7.323], [1.32, 6.329, 11.605], [4.31, 6.599, 7.203], [1.104, 6.469, 9.994], [3.308, 7.849, 6.913], [1.195, 4.38, 13.855], [1.099, 7.822, 9.008], [10.032, 0.996, 9.682], [7.058, 3.302, 5.802], [8.324, 8.662, 10.397], [2.867, 7.021, 11.734], [5.545, 3.432, 5.186], [0.199, 7.421, 7.699], [6.764, 9.209, 10.608], [8.643, 7.523, 19.758], [0.551, 4.225, 19.538], [3.223, 4.101, 21.851], [-0.659, 4.104, 23.326], [9.589, 9.364, 19.213], [9.955, 7.29, 14.282], [4.639, 5.856, 21.369], [2.109, 5.851, 21.563], [1.783, 0.6, 23.374], [8.895, 8.932, 14.312], [5.887, 2.35, 22.952], [-0.265, 6.141, 19.172], [7.36, 5.852, 21.564], [5.888, 9.35, 22.952], [0.575, 8.167, 15.702], [5.48, 8.099, 18.627], [7.155, 3.611, 15.062], [7.032, 7.6, 23.376], [4.592, 4.104, 23.324], [4.636, 2.354, 21.366], [4.49, 6.149, 19.177], [0.638, 9.349, 22.953], [9.072, 2.603, 18.157], [1.508, 2.498, 17.864], [0.638, 5.85, 22.954], [3.224, 7.601, 21.853], [3.195, 7.634, 19.835], [8.612, 5.987, 14.789], [0.638, 2.35, 22.952], [-0.658, 0.604, 23.325], [4.497, 2.34, 15.21], [8.475, 4.101, 21.852], [8.474, 7.603, 21.852], [-0.659, 7.606, 23.328], [-0.613, 2.355, 21.368], [0.755, 10.722, 19.594], [0.589, 7.996, 19.101], [0.416, 10.475, 11.384], [7.262, 7.128, 17.936], [2.11, 9.35, 21.564], [3.596, 10.721, 19.638], [0.15, 2.155, 19.248], [7.033, 0.6, 23.374], [3.494, 5.781, 17.429], [6.343, 1.653, 15.087], [8.852, 5.815, 17.813], [1.782, 7.598, 23.376], [2.109, 2.353, 21.563], [8.4, 0.541, 19.745], [7.36, 9.352, 21.564], [2.155, 4.297, 18.203], [1.784, 4.1, 23.377], [7.811, 9.207, 18.038], [8.473, 0.602, 21.851], [6.239, 0.746, 17.151], [8.233, 0.829, 17.501], [2.796, 8.735, 17.351], [3.223, 0.602, 21.851], [4.591, 0.605, 23.324], [-0.611, 5.856, 21.369], [7.36, 2.352, 21.562], [4.591, 7.604, 23.327], [2.13, 7.068, 16.277], [-0.612, 9.354, 21.368], [6.423, 7.179, 16.154], [3.403, 4.407, 19.703], [5.888, 5.85, 22.953], [4.638, 9.354, 21.369], [3.49, 7.76, 14.995], [-0.506, 10.364, 17.458], [7.034, 4.1, 23.376], [2.276, 9.333, 19.149], [6.327, 5.89, 13.957], [-0.254, 3.709, 14.208], [2.139, 0.826, 10.852], [5.477, 10.247, 14.599], [0.155, 10.444, 15.189], [3.574, 9.072, 13.19], [8.588, 1.445, 15.704], [4.988, 8.918, 16.32], [0.969, 5.802, 17.576], [8.348, 3.204, 12.884], [0.236, 7.119, 12.473], [5.606, 7.902, 13.093], [6.292, 5.63, 18.783], [9.011, 4.099, 16.151], [5.85, 10.124, 19.491], [2.225, 0.831, 15.316], [1.277, 5.735, 14.81], [1.121, 9.834, 13.109], [7.165, 9.58, 13.09], [7.332, 1.244, 13.405]]}, "notes_on_the_results": {"known_limit": "Where our DFT code holds a lanthanide's 4f shell in the core, it uses pslibrary's PAW files with an added f projector. That projector was set by agreement with VASP, so a repeat in VASP isn't wholly independent. "}, "run_times": ["melt and quench of 2 cells with the learned potential PET-MAD, 64 runs (164 atoms): 1,916 to 7,999 s each on 4 vCPUs (AMD EPYC, Intel Xeon).", "r²SCAN relaxation in VASP, 128 runs (164 atoms): 861 to 7,116 s each on 16 vCPUs (AMD EPYC, Intel Xeon).", "HSE06 single point in VASP, 4 runs (164 atoms): 1,146 to 2,007 s each on 16 vCPUs (AMD EPYC)."]}